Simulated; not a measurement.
{"formula": "AgInBi", "space_group": "Immm", "property": "plasma frequency and Fermi velocity", "method": {"name": "r²SCAN+rVV10", "program": "The DFT code and BoltzTraP2 26.3.1", "known_error": "In our tests on 28 metals, its plasma frequencies missed the measured ones by 13% in the median and were mostly too high, most of all in the magnets Fe and FeSn, at 1.7 and 2.6 times the measured."}, "notes": ["BoltzTraP2 interpolated the bands from 1634 irreducible k-points. The sums over the Fermi surface are at 300 K, without spin–orbit coupling. The plasma frequency is Drude's, unscreened. All electrons are taken to have one mean free path λ, which isn't calculated. Correlations that make electrons heavier are left out."], "values": {"plasma_frequency_eV": 6.7, "rms_fermi_velocity_1e5_m_per_s": 10.2, "resistivity_times_mean_free_path_1e-16_ohm_m2": 11.9, "lowest_plasma_frequency_eV": 5.68, "highest_plasma_frequency_eV": 7.63, "resistivity_times_mean_free_path_along_best_axis_1e-16_ohm_m2": 9.3, "resistivity_times_mean_free_path_along_worst_axis_1e-16_ohm_m2": 15.7}, "structure": {"cell": {"a": 4.179, "b": 5.953, "c": 11.77}, "sites": [["Ag", "4i", 0, 0, 0.3776], ["In", "4g", 0, 0.243, 0], ["Bi", "4j", 0.5, 0, 0.2007]], "relaxed_in": "r²SCAN+rVV10", "starting_structure": "a calculated one from the Alexandria database"}, "ground_state": {"method": "r²SCAN+rVV10", "program": "dft", "energy_above_hull_meV_per_atom": 105, "magnetic_order": "none"}, "notes_on_the_results": {"notes": ["The plasma frequency is 7.63 eV along b, 6.65 along a and 5.68 along c, with a root mean square of 6.70. On their own k-mesh, these sums have 0.40 states per eV and atom at the Fermi level.", "The resistivity times λ is 9.30 × 10⁻¹⁶ Ω m² along b, 12.3 along a and 15.7 along c, with a harmonic mean of 11.9."]}, "run_times": {"this_property": ["r²SCAN+rVV10 single point with band energies (6 atoms, 320 k-points, bands at 93 k-points): 18 s on 4 vCPUs (Intel Xeon).", "r²SCAN+rVV10 single point with band energies, 6 runs (6 atoms, 320 k-points): from 8 s (bands at 249 k-points) to 20 s (bands at 1,634 k-points) on 16 vCPUs, summing to 80 s.", "BoltzTraP2, band interpolation and Boltzmann transport, 4 runs (6 atoms, 5 bands): from 10 s (93 irreducible k-points) to 25 s (1,634 irreducible k-points) on 4 vCPUs (AMD EPYC), summing to 60 s.", "Together these used 27 vCPU-minutes."]}}